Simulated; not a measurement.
{"formula": "Li2CaTa2O7", "space_group": "Pnma", "property": "orbital make-up of the electronic states", "method": {"name": "r²SCAN, with Löwdin's projections of the states", "program": "our DFT code", "known_error": "In our tests on 61 crystals, our DFT code and VASP agreed within 0.05 eV on a centre and 1 point on a share nine times in ten, but another choice of orbitals often changes a share by 10 to 60% of itself, and typically moves a centre by 0.1 eV, or by 0.3 for an early metal's d and 0.7 for a metal's p."}, "notes": ["Our DFT code projects the states on free atoms' orbitals, made orthogonal by Löwdin's method, and our own script averages over energy, so counts and shares are approximate.", "A shell's centre is the mean energy of the middle 80% of its filled states, over all its element's atoms, and its marks are the means around their 10% and 90% points. Its count includes its share of the bonds, so a formally empty shell has one too.", "What a shell has below the lowest energy that is counted, as in the 2s bands of N, O and F, is left out, so its count can be short.", "Energies are from the valence-band top, and states are counted down to −12 eV. A shell may have gaps between its marks, so its centre is a mean and needn't be a level. Weight in a distant band can pull a mark far out, and the centre too.", "The shares of the highest filled and the lowest empty state are means over any states that are degenerate with them. Those within 0.3 eV can differ, since a flatter band nearby can outweigh that state.", "The rest of the states lies in shells that aren't named, such as most elements' outer s, or in no orbital, as between the atoms. Most metals' empty p shells aren't projected on, so their neighbours' counts and shares take in part of that weight.", "The empty d shell of Ca is projected on for the shares, and not for the counts.", "The d shell of Ca is wide enough to take in part of the neighbours' states, so its weight in the filled states can be too high.", "These states are calculated without spin–orbit coupling, which would split Ta 5d.", "The remaining notes are on the crystal's structure and ground state.", "In a wide-gap oxide of Ti, V, Nb, Ta, Mo or W, the gap in r²SCAN is typically 0 to 15% below the measured edge of absorption, by our tests."], "structure": {"cell": {"a": 5.516, "b": 18.186, "c": 5.446}, "sites": [["Li", "8d", 0.0101, 0.0122, 0.2478], ["Ca", "4c", 0.2044, 0.25, 0.9985], ["Ta", "8d", 0.2399, 0.1375, 0.5013], ["O", "4c", 0.2713, 0.25, 0.4204], ["O", "8d", 0.0309, 0.665, 0.2824], ["O", "8d", 0.0423, 0.1311, 0.2073], ["O", "8d", 0.2425, 0.0361, 0.5496]], "relaxed_in": "r²SCAN", "starting_structure": "a calculated one from the Materials Project"}, "values": {"filled_shells": {"Ta 5d": {"electrons_per_atom": 2.4, "centre_eV": -3.5, "lower_mark_eV": -4.9, "upper_mark_eV": -1.8}, "O 2p": {"electrons_per_atom": 5.0, "centre_eV": -2.01, "lower_mark_eV": -4.3, "upper_mark_eV": -0.4}}, "shares_within_0.3_eV_of_the_valence_band_top_percent": {"O 2p": 97, "Ca 3d": 1, "Ta 5d": 1, "the rest": 2}, "shares_within_0.3_eV_of_the_conduction_band_bottom_percent": {"Ta 5d": 91, "O 2p": 6, "Ca 3d": 1, "the rest": 1}, "shares_of_the_highest_filled_state_percent": {"O 2p": 96, "Ta 5d": 1, "Ca 3d": 1, "the rest": 1}, "shares_of_the_lowest_empty_state_percent": {"Ta 5d": 93, "O 2p": 5, "Ca 3d": 2, "the rest": 1}}, "ground_state": {"method": "r²SCAN", "program": "our DFT code", "energy_above_hull_meV_per_atom": 0, "magnetic_order": "none"}, "run_times": {"this_property": ["Our DFT code, r²SCAN single point with density of states, 2 runs (48 atoms, 75 k-points, 300-point k-mesh for the density of states): 57 to 87 s each on 16 vCPUs (AMD EPYC).", "Of these, the runs added for the analysis of the shells (methods run: r²SCAN) used 15 vCPU-minutes.", "Of these, the runs added for the analysis of the band edges (methods run: r²SCAN) used 23 vCPU-minutes.", "A calculation may also rest on runs that weren't added for it."]}}